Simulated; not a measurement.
{"film": "amorphous InGaZnO₄ of low density (4.75 g/cm³)", "defect": "one added H", "series": "Added H atoms in amorphous InGaZnO₄ of low density (4.75 g/cm³), from site to site", "method": "Plane-wave PAW DFT in our DFT code, at the one k-point (¼, ¼, ¼) and at the film's own fixed lattice. r²SCAN found the structures, with the middle of a smooth cutoff at 330 eV in the searches and then at 540 eV. HSE06, DD-PBE0 and HISS are single points at those structures, at 510 eV. DD-PBE0 has 1/ε∞ = 0.337 of exact exchange, by the film's calculated ε∞, and HISS is a double range-separated hybrid. An even number of electrons was relaxed without spin, and then tested for a lower magnetic state in r²SCAN, but in the hybrids only at saddles with a narrow gap. \"HSE06, relaxed\" is no single point, but has each structure converged again in HSE06. At each charge DFT relaxed starting structures about the site, and for a full shell that stayed there a learned potential proposed more. The lowest form at the site was taken, which needn't be the lowest in the cell. Where hops were searched, it then settled, step by step, into any lower minimum that it reaches with its electrons kept, either over less than 0.2 eV or, if that minimum is no hop away, by a way no higher than its lowest hop. Values are for the settled form unless they say otherwise. H was searched throughout one sphere, of radius 3.5 Å about an O, so its forms lie at different places. At +1 it's a hydroxyl. At −1 it was searched as H⁻ on metal, and separately as a hydroxyl beside two electrons that metals trap within 4.2 Å of the H, and a level takes the lower of those in each method unless it says otherwise. That second search mostly began by drawing two metals together as the O between them made way. It had no learned potential, hops or settling, so how fast its form arises is unknown, and charge 0 wasn't started from it. A formation energy has the Fermi level at the conduction edge, counts O from ½O₂ and H from ½H₂ at rest, and has Kumagai and Oba's correction for a charge's images. A level (q/q′) is the Fermi level at which those charges tie. Levels are counted from the same method's conduction edge in the perfect cell, with its atoms at rest, so a negative one is in the gap and a positive one in the band. That edge is at Γ, from a 2×2×2 mesh. Electrons that spread over more than a quarter of the atoms are the band's, and give no value. Atoms' shares and charges, lengths and harmonic wavenumbers are r²SCAN's. A free energy adds the ideal gas and three modes for each atom that comes or goes, and no other change in the film's vibrations or edges. To see whether the glass itself had relaxed, each full shell's form was undone, with any missing O put back in the best of up to 25 holes. A form one hop away wasn't, and may include such a gain. It's the end of one of the lowest few hops, and others may end lower. In, Ga and Zn count as bonded to O within 2.65, 2.35 and 2.5 Å, and to H within 2.45, 2.2 and 2.25. A bond to O is broken or made if it passes that by 0.15 Å on both sides. Coordinates are in Å from the O, the vacant site, the H or the middle of two H.", "film's_making": "The film is modelled by 8 cubic, periodic and stoichiometric cells of 168 atoms, with no surface and no hydrogen of their own. A learned potential cooled each from a melt, at 10 K/ps from 1,900 to 700 K, in a swollen box that it then released, which left it less dense, with wider voids. r²SCAN relaxed the cells to zero pressure, though a cube keeps a shear stress of about 1 GPa, and aged them: it put a vacancy (neutral, and +2) or a proton at each O, or a hydride beside each metal atom, relaxed, undid that and relaxed again, and kept any form that was over 0.04 eV lower with no O–O or metal–metal bond. A wider search can still find lower ones. A sputtered or ALD film isn't made so, and its structure may differ.", "known_errors": "At 34 sites r²SCAN's search was repeated with twice the effort and another seed. Of their 60 forms, 49 kept their energy within 0.05 eV. Seven came out lower, by up to 0.4 eV (about 30% of r²SCAN's gap), and four higher, by up to 0.75. Forms in five compositions were relaxed again in cells eight times as large, in r²SCAN at the lower cutoff and with no new search. Some bare vacancies then gave their electrons to the band, and fell by 0.4 to 1.5 eV (30% of r²SCAN's gap or more), so the small cell can hold forms that a film wouldn't. They were all three neutral ones whose filled level lay within 0.3 eV of the conduction edge, three of 13 from there to 0.7, and seven of nine at +1 within 0.6, but none of 13 deeper forms. With electrons kept at the defect, 39 levels moved by 0.05 eV (root mean square; 4% of that gap), and 81 formation energies by 0.06, but 20 others, in which more than five atoms move over 0.5 Å, by 0.18 (15%). At the same structures, 16 r²SCAN levels differed in VASP by 0.04 eV, and 40 formation energies by 0.07 (root mean squares; 3 and 5% of the gap). From each method's conduction edge, 29 levels lay on average 0.57 eV higher in r²SCAN than in the RPA with G₀W₀'s edge, and 0.40 higher in HSE06 (19 and 14% of G₀W₀'s gap). DD-PBE0's and HISS's differed from the RPA's by 2 and 5% of it (root mean squares), though their gaps are 17% wider. Those tests were made before the hydroxyl was searched at −1. With about twice the starts its energy stayed within 0.05 eV at 17 of 24 sites, fell at six, by up to 0.3 eV (about 25% of r²SCAN's gap), and rose at one, by 0.4. A site then also starts from the whole cell's other minima, which lowered about one in eight, by a median of 0.3 eV and up to 1.2. Others may be missed by as much. In cells eight times as large, 20 forms with two electrons trapped beside one H were relaxed again too. Five of the nine whose filled level lay over r²SCAN's conduction edge or within 0.3 eV of it gave them to the band, but none of 11 deeper ones. With their electrons kept, their levels moved by 0.05 eV (root mean square; 3% of r²SCAN's gap). With the hydroxyl, 13 r²SCAN levels differed in VASP by 0.02 eV (2% of the gap), and 11 lay on average 0.57 eV over the RPA's, HSE06's 0.36 over, DD-PBE0's 0.04 under and HISS's 0.06 over (19, 12, 1 and 2% of G₀W₀'s gap). The correction for images puts its whole charge at the H, which by a model of two point charges lowers its level by about 0.02 eV.", "lab_check": "We found no measured thermodynamic level or formation energy of this defect in an amorphous film, so those and their trends with composition are unchecked. r²SCAN and HSE06 make H a shallow donor in crystalline ZnO, In₂O₃ and β-Ga₂O₃, as H or muonium is observed to be, while DD-PBE0 and HISS put its (+1/−1) level 0.3 eV under β-Ga₂O₃'s conduction edge. In dense amorphous InGaZnO₄ each method makes the lowest H⁺ stabler than the lowest H⁻ up to the conduction edge, in all eight cells, and in HSE06 no neutral atom was stable at any of 58 sites, as measured carriers and muons imply. A hydroxyl beside two trapped electrons, which was searched after that check, is stabler than the cell's lowest H⁺ at the edge in one of them in DD-PBE0 and HISS, and in none in r²SCAN or HSE06. With no bar set, H⁻'s filled level there (at the 50 or so sites where it stood out from the valence band) was on average 27% shallower in HSE06 than a measured state that grows with H but may be OH's, and 3 to 6% deeper in HISS and DD-PBE0. Five of hydrogen's harmonic wavenumbers in crystalline ZnO and In₂O₃ were 5.3% from measured ones in r²SCAN (root mean square, with the stretches' anharmonicity taken out), which just misses our bar of 5%. HSE06's gap of amorphous InGaZnO₄ is 21% under measured ones, and DD-PBE0's and HISS's are 8 to 9% over.", "cell": {"atoms": "In24 Ga24 Zn24 O96", "side_Å": 13.91, "film's_density_g/cm³": 4.75}, "site": "cell 2, site 135, an O that was chosen at random, apart from its cell's others", "cell's_gap_eV": {"r²SCAN": 1.58, "HSE06": 2.71, "DD-PBE0": 4.26, "HISS": 3.59, "HSE06, relaxed": 2.72}, "calculated_static_permittivity_in_the_correction": 8.0, "charges": [{"charge": "+1", "starting_structures": "48, of which 18 went to another place or bonding", "hydrogen_is": "a hydroxyl", "hydrogen": [{"nearest_O_Å": 0.975, "next_O_Å": 1.99, "between_those_O_Å": 2.83, "nearest_O's_metals": "Zn at 2.11 Å (4 O), In at 2.24 Å (5 O), Zn at 2.25 Å (4 O)", "Bader_charge_e": 0.59}], "from_the_chosen_site_Å": 3.4, "film's_change": {"furthest_move": "O by 0.55 Å", "move_over_0.5_Å": "1 O", "bonds_broken": "1 Zn–O", "bonds_made": "1 Ga–O"}, "atoms_within_3.5_Å_xyz": "H 0.00 0.00 0.00; O -0.43 -0.16 -0.86; O 1.78 0.07 0.89; Zn 0.26 1.66 -1.67; Zn 0.15 -2.32 -0.58; O 0.13 2.44 0.20; Ga 1.35 1.79 1.42; In -2.64 0.04 -1.13; O -1.23 -1.10 2.63; O 0.89 -2.82 1.14; Zn 3.33 0.59 -0.14; Ga -0.83 0.55 3.29; O -1.67 -2.83 -1.05; In -1.79 2.81 0.90", "H's_wavenumbers_cm⁻¹": [3565, 960, 671], "formation_energy_eV": {"r²SCAN": -0.62, "HSE06": -0.43, "DD-PBE0": 0.15, "HISS": -0.14, "HSE06, relaxed": -0.4}, "of_which_the_images'_correction_in_r²SCAN_eV": 0.15, "to_add_for_a_free_energy_eV": {"for its H, against 0.05 bar of H₂": {"100 °C": 0.44, "250 °C": 0.56}}}, {"charge": "0", "searched_without": "any start from the hydroxyl beside trapped electrons, which with one electron may be a form too, and the lowest", "starting_structures": "2, of which 1 trapped their charge elsewhere in the film and 1 gave electrons to the conduction band", "no_form": "r²SCAN found none here, and the hybrids weren't tried."}, {"charge": "−1", "searched_as": "H⁻ on metal", "starting_structures": "45, of which 8 went to another place or bonding", "hydrogen_is": "H on metal", "hydrogen": [{"nearest_O_Å": 2.798, "its_metals": "Ga at 1.54 Å (3 O)", "Bader_charge_e": -0.36}], "from_the_chosen_site_Å": 2.72, "film's_change": {"furthest_move": "Ga by 0.83 Å", "move_over_0.5_Å": "1 Ga", "bonds_broken": "1 Ga–O"}, "atoms_within_3.5_Å_xyz": "H 0.00 0.00 0.00; Ga -0.57 1.43 0.15; O -2.45 1.28 -0.41; O 0.59 2.64 -0.76; O -0.72 2.17 1.84; O -2.88 -1.50 1.02", "H's_wavenumbers_cm⁻¹": [1983, 607, 556], "formation_energy_eV": {"r²SCAN": 0.8, "HSE06": 0.71, "DD-PBE0": 0.17, "HISS": 0.48, "HSE06, relaxed": 0.68}, "of_which_the_images'_correction_in_r²SCAN_eV": 0.15, "a_lower_form_one_hop_away": {"hop": "H moves among the metals", "barrier_in_r²SCAN_eV": 0.47, "formation_energy_eV": {"r²SCAN": 0.7, "HSE06": 0.56, "DD-PBE0": -0.04, "HISS": 0.27, "HSE06, relaxed": 0.53}}, "to_add_for_a_free_energy_eV": {"for its H, against 0.05 bar of H₂": {"100 °C": 0.31, "250 °C": 0.42}}}, {"charge": "−1", "searched_as": "a hydroxyl beside two trapped electrons", "starting_structures": "91, of which 15 went to another place or bonding, 33 gave electrons to the conduction band and 1 trapped their charge elsewhere in the film", "hydrogen_is": "a hydroxyl", "hydrogen": [{"nearest_O_Å": 0.962, "next_O_Å": 3.14, "between_those_O_Å": 3.1, "nearest_O's_metals": "Ga at 1.98 Å (4 O), In at 2.32 Å (5 O)", "Bader_charge_e": 0.55}], "trapped_electrons": {"of_the_highest_filled_level": "In with 3 O has 23% (and gains 0.69 e), Ga with 4 O has 14% (and gains 0.42 e)", "closest_of_those_metals": "In–Ga at 2.83 Å, against 3.46 in the perfect film"}, "from_the_chosen_site_Å": 3.44, "film's_change": {"furthest_move": "O by 1.46 Å", "move_over_0.5_Å": "1 O", "bonds_broken": "1 In–O"}, "atoms_within_3.5_Å_xyz": "H 0.00 0.00 0.00; O -0.56 0.71 0.34; Ga -2.15 1.27 -0.70; In -1.93 0.30 2.17; In -2.54 -1.53 -0.63; O -2.20 -1.64 1.52; O -0.23 0.18 3.32; O -2.48 2.03 1.10; O -1.32 2.68 -1.69", "H's_wavenumbers_cm⁻¹": [3804, 719, 512], "trapped_electrons'_Kohn–Sham_level_eV": {"r²SCAN": -0.57, "HSE06": -1.2, "DD-PBE0": -2.49, "HISS": -1.68, "HSE06, relaxed": -1.38}, "formation_energy_eV": {"r²SCAN": 1.02, "HSE06": 0.8, "DD-PBE0": 0.33, "HISS": 0.76, "HSE06, relaxed": 0.76}, "of_which_the_images'_correction_in_r²SCAN_eV": 0.16, "to_add_for_a_free_energy_eV": {"for its H, against 0.05 bar of H₂": {"100 °C": 0.42}}, "relaxed_at_+1,_in_r²SCAN_at_the_lower_cutoff": {"over_the_form_given_at_+1_eV": 0.41, "film's_furthest_atom_from_its_first_place_Å": 0.98}}], "level_(+1/−1)_from_the_conduction_edge_eV": {"r²SCAN": 0.71, "HSE06": 0.57, "DD-PBE0": 0.01, "HISS": 0.31, "HSE06, relaxed": 0.54}, "that_level_with_each_form_at_−1_eV": {"searched as H⁻ on metal": {"r²SCAN": 0.71, "HSE06": 0.57, "DD-PBE0": 0.01, "HISS": 0.31, "HSE06, relaxed": 0.54}, "searched as a hydroxyl beside two trapped electrons": {"r²SCAN": 0.82, "HSE06": 0.61, "DD-PBE0": 0.09, "HISS": 0.45, "HSE06, relaxed": 0.58}}, "that_level_with_the_lower_forms_one_hop_away_eV": {"r²SCAN": 0.66, "HSE06": 0.49, "DD-PBE0": -0.1, "HISS": 0.2, "HSE06, relaxed": 0.46}, "stable_charge_at_the_conduction_edge,_before_any_hop": {"r²SCAN": "+1", "HSE06": "+1", "DD-PBE0": "+1", "HISS": "+1", "HSE06, relaxed": "+1"}, "those_methods_agree_on_it": true, "notes": ["In DD-PBE0, the other charge is the stable one after that hop."], "note_on_the_runs": "A run of rough relaxations has up to four, with the time of all and the steps of the longest.", "run_times": ["rough r²SCAN relaxations of a search, in our DFT code, 29 runs (168 to 169 atoms): 84 to 694 s each on 8 vCPUs (AMD EPYC).", "relaxations with a learned potential, and not DFT, 2 runs (169 atoms): 5 to 6 s each on one shared H100.", "r²SCAN relaxation and single point, in our DFT code, 3 runs (169 atoms): 242 to 313 s each on 8 vCPUs (AMD EPYC, Intel Xeon).", "single points in HSE06, DD-PBE0, HISS, with the search for lower states, in our DFT code, 3 runs (168 to 169 atoms): 40 to 51 s each on one H200.", "HSE06 relaxation and single point, in our DFT code, 3 runs (168 to 169 atoms): 22 to 31 s each on one H200.", "r²SCAN force constants by finite differences, in our DFT code, 3 runs (169 atoms): 226 to 549 s each on 8 vCPUs (AMD EPYC).", "the molecule H₂ in each method, in our DFT code (2 atoms): 55 s on one H200.", "rough r²SCAN relaxations of a search, in our DFT code, 26 runs (168 to 169 atoms): 168 to 3,788 s each on 4 vCPUs (AMD EPYC, Intel Xeon).", "single points in HSE06, DD-PBE0, HISS, with the search for lower states, in our DFT code (169 atoms): 54 s on one H100.", "HSE06 relaxation and single point, in our DFT code (169 atoms): 31 s on one H100.", "rough r²SCAN relaxations of a search, in our DFT code (168 atoms): 14 s on one H200.", "r²SCAN relaxation and single point, in our DFT code (168 atoms): 16 s on one H200.", "single points in r²SCAN, HSE06, DD-PBE0, HISS, with the search for lower states, in our DFT code (168 atoms): 138 s on one H200.", "single points in HSE06, with the search for lower states, in our DFT code (168 atoms): 42 s on one H200."]}